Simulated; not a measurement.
{"formula": "La2CoRh3As4", "space_group": "P-4m2", "property": "orbital make-up of the electronic states", "method": {"name": "r²SCAN, with Löwdin's projections of the states", "program": "our DFT code", "known_error": "In our tests on 61 crystals, our DFT code and VASP agreed within 0.05 eV on a centre and 1 point on a share nine times in ten, but another choice of orbitals often changes a share by 10 to 60% of itself, and typically moves a centre by 0.1 eV, or by 0.3 for an early metal's d and 0.7 for a metal's p."}, "notes": ["Our DFT code projects the states on free atoms' orbitals, made orthogonal by Löwdin's method, and our own script averages over energy, so counts and shares are approximate.", "A shell's centre is the mean energy of the middle 80% of its filled states, over all its element's atoms, and its marks are the means around their 10% and 90% points. Its count includes its share of the bonds, so a formally empty shell has one too.", "Energies are from the Fermi level, and states are counted down to −12 eV, or −17 for La 5d, As 4s and As 4p. A shell may have gaps between its marks, so its centre is a mean and needn't be a level. Weight in a distant band can pull a mark far out, and the centre too.", "Densities of states are of both spins, and are converged to about 5%, except beside narrow peaks and in dips. Those at the Fermi level are averaged over about 0.1 eV, so beside a steep edge they take in its tail.", "The rest of the states lies in shells that aren't named, such as most elements' outer s, or in no orbital, as between the atoms. Most metals' empty p shells aren't projected on, so their neighbours' counts and shares take in part of that weight.", "The d shell of La is wide enough to take in part of the neighbours' states, so its weight in the filled states and at the Fermi level can be too high.", "The f shell of La is empty in the free atom, so its count is mixed in from other states, and its weight in the filled states and at the Fermi level depends much on the projection.", "The remaining notes are on the crystal's structure and ground state.", "r²SCAN puts the magnetic metals Cr, Fe and Co too low in energy beside many of their compounds, so one that has been made can seem unstable, most of all where that element is among its competing phases.", "r²SCAN can give a metal moments that are too large, or that the real one lacks, and can choose the wrong order."], "structure": {"cell": {"a": 4.34, "c": 9.783}, "sites": [["La", "2g", 0, 0.5, 0.2521], ["Co", "1a", 0, 0, 0], ["Rh", "1b", 0.5, 0.5, 0], ["Rh", "2g", 0, 0.5, 0.6168], ["As", "1c", 0.5, 0.5, 0.5], ["As", "1d", 0, 0, 0.5], ["As", "2g", 0, 0.5, 0.8722]], "relaxed_in": "r²SCAN", "starting_structure": "a calculated one from the Alexandria database"}, "values": {"filled_shells": {"La 5d": {"electrons_per_atom": 2.2, "centre_eV": -2.73, "lower_mark_eV": null, "upper_mark_eV": -0.4}, "La 4f": {"electrons_per_atom": 0.2, "centre_eV": -1.83, "lower_mark_eV": -5.1, "upper_mark_eV": -0.3}, "Co 3d": {"electrons_per_atom": 7.8, "centre_eV": -2.13, "lower_mark_eV": -4.0, "upper_mark_eV": -0.7}, "Rh 4d": {"electrons_per_atom": 8.3, "centre_eV": -2.87, "lower_mark_eV": -5.2, "upper_mark_eV": -1.1}, "As 4s": {"electrons_per_atom": 1.5, "centre_eV": -11.79, "lower_mark_eV": -12.7, "upper_mark_eV": -7.2}, "As 4p": {"electrons_per_atom": 3.5, "centre_eV": -4.11, "lower_mark_eV": -6.1, "upper_mark_eV": -1.0}}, "states_at_the_fermi_level_per_eV_per_atom": 0.42, "mean_states_per_eV_per_atom_in_ranges_from_the_fermi_level": {"−1.5 to 0 eV": 0.76, "−0.3 to 0 eV": 0.53, "0 to 0.3 eV": 0.47, "0 to 1.5 eV": 0.41}, "shares_at_the_fermi_level_percent": {"Rh 4d": 27, "As 4p": 23, "La 5d": 22, "Co 3d": 15, "La 4f": 4, "As 4s": 3, "the rest": 6}, "states_at_the_fermi_level_per_eV_per_atom_of_its_element": {"La 5d": 0.46, "La 4f": 0.081, "Co 3d": 0.62, "Rh 4d": 0.38, "As 4s": 0.032, "As 4p": 0.24}}, "ground_state": {"method": "r²SCAN", "program": "our DFT code", "energy_above_hull_meV_per_atom": 33, "magnetic_order": "antiferromagnetic"}, "notes_on_the_results": {"notes": ["Part of La 5d lies far down, among the s bands, which pull its lower mark down to −8.9 eV, so that isn't given as a value.", "Within 1.5 eV of the Fermi level the density of states, per eV and atom and averaged over about 0.1 eV, is highest (1.03) at the lower end of that range. Within 1.5 eV of the Fermi level it is lowest (0.24) at +0.90 eV."]}, "run_times": {"this_property": ["Our DFT code, r²SCAN single point with density of states (20 atoms, 6×6×6 k-mesh, 11×11×11 k-mesh for the density of states, spin-polarised): 4.8 min on 16 vCPUs (AMD EPYC)."]}}